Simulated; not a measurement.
{"formula": "Sr2InN", "space_group": "Cmcm", "property": "electric field gradients and quadrupole couplings", "method": {"name": "r²SCAN+rVV10", "program": "dft", "known_error": "In our tests on 74 crystals, 83 quadrupole couplings of various elements lay typically 10% from the measured ones, and within 25% four times in five, though small ones can be far off."}, "notes": ["The gradients are for atoms at rest. Vzz is the tensor's principal value of largest size. A coupling is the size of eQVzz/h, for the isotope's tabulated quadrupole moment Q (Stone, IAEA, INDC(NDS)-0833, 2021). A site's number counts its element's sites in the structure's order.", "Spin–orbit coupling is left out, which can move the gradients at and beside In. In our tests it moved some heavy elements' by next to nothing, and Bi's in Bi₂Se₃ by over half."], "caution": "Some of these results are doubtful; see the notes after them.", "values": {"sites": {"Sr1": {"Vzz_1e21_V_per_m2": 9.85, "asymmetry": 0.29, "isotope": "87Sr", "quadrupole_coupling_size_MHz": 72.6, "highest_NQR_line_MHz": 12.0}, "Sr2": {"Vzz_1e21_V_per_m2": -10.0, "asymmetry": 0.53, "isotope": "87Sr", "quadrupole_coupling_size_MHz": 74.1, "highest_NQR_line_MHz": 12.1}, "In": {"Vzz_1e21_V_per_m2": 15.0, "asymmetry": 0.32, "Vzz_axis": "along a", "isotope": "115In", "quadrupole_coupling_size_MHz": 281, "highest_NQR_line_MHz": 46.4}, "N": {"Vzz_1e21_V_per_m2": 1.25, "asymmetry": 0.74, "isotope": "14N", "quadrupole_coupling_size_MHz": 0.616, "highest_NQR_line_MHz": 0.575}}}, "structure": {"cell": {"a": 3.689, "b": 21.154, "c": 5.256}, "sites": [["Sr", "4c", 0, 0.1166, 0.25], ["Sr", "4c", 0, 0.283, 0.25], ["In", "4c", 0, 0.4645, 0.25], ["N", "4c", 0, 0.6981, 0.25]], "relaxed_in": "r²SCAN+rVV10", "starting_structure": "a calculated one, made by putting other elements into a structure from the Materials Project or the Crystallography Open Database and relaxing it with the learned potential PET-OMat"}, "ground_state": {"method": "r²SCAN+rVV10", "program": "dft", "energy_above_hull_meV_per_atom": 20, "magnetic_order": "none"}, "notes_on_the_results": {"notes": ["By Löwdin's projections, In's p orbital along the axis of Vzz holds 0.54 electrons, and the two across it 0.74 each on average. These counts move charge from anions to cations, so they compare only between sites with like neighbours, and to about 0.03 electron. In our tests such counts followed large changes of a gradient, but not always those of about 10%.", "At Sr1, Sr2 and N, a coarser mesh of k-points may change the gradient by up to a quarter, or by 0.04 × 10²¹ V/m² where it is small."]}, "run_times": {"this_property": ["r²SCAN+rVV10 single point with electric field gradients, 2 runs (8 atoms): 12 s (960 k-points) and 17 s (1,980 k-points) on 16 vCPUs (AMD EPYC).", "r²SCAN+rVV10 single point (8 atoms, 450 k-points): 9 s on 16 vCPUs (AMD EPYC).", "Together these used 10 vCPU-minutes."]}}